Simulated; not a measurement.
{"formula": "Rb2ThF6", "space_group": "P-62m", "property": "lattice thermal conductivity", "of": {"temperature_K": 300}, "method": {"name": "the phonons' Boltzmann equation with three-phonon, four-phonon and isotope scattering, and wave-like tunnelling between branches, on forces from r²SCAN", "program": "The DFT code, phono3py 4.13 and FourPhonon 1.3, with our own scripts for the force constants", "known_error": "In our test of r²SCAN near 300 K on 7 crystals with such strongly damped phonons, it was typically a factor of 1.4 from the measured value, and mostly too low."}, "notes": ["The conductivity is a mean over directions, for the perfect lattice as it is at 0 K, whether or not that survives to this temperature.", "The force constants were fitted to the forces in 100 randomly displaced supercells, with Born charges found by perturbation theory with r²SCAN.", "The strongest bonds set the cubic forces' share, which says little of a loosely held atom.", "The carriers' medians are weighted by the heat that each mode carries, and that of the free path needn't be the product of the other two. These medians follow whichever modes still carry the heat, so more scattering can raise them.", "The carriers' speed along a direction is only its part that way, and the figures that name no direction are of the mean.", "Branches are counted from the lowest at each wavevector.", "The phonons' mesh has 1,215 wavevectors, and a listed mode's share of the heat is that of all its equivalent wavevectors together. The modes nearest Γ also stand for the longer waves that the mesh misses, so their shares, and those of the lowest frequencies, depend on the mesh.", "Tunnelling between branches is in the conductivity, and is left out of the shares of the heat and of the medians.", "An element's sites are numbered in the order in which the structure lists them.", "Wavevectors q are in the reciprocal axes of the conventional cell.", "The vibrations are calculated without spin–orbit coupling, which can shift them with such heavy atoms.", "The remaining notes are on the crystal's structure and ground state.", "The gap of a halide in r²SCAN is typically 25 to 35% too narrow, by our tests."], "caution": "Some of these results are doubtful; see the notes after them.", "structure": {"cell": {"a": 6.854, "c": 3.837}, "sites": [["Rb", "2c", "1/3", "2/3", 0], ["Th", "1b", 0, 0, 0.5], ["F", "3f", 0.2201, 0, 0], ["F", "3g", 0.6657, 0, 0.5]], "relaxed_in": "r²SCAN", "starting_structure": "a measured one from the Crystallography Open Database"}, "values": {"conductivity_W_per_m_K": 1.9, "conductivity_by_axis_W_per_m_K": {"a": 1.4, "b": 1.4, "c": 3.1}, "isotopically_pure_conductivity_W_per_m_K": 1.9, "conductivity_in_100_nm_grains_W_per_m_K": 1.6, "conductivity_by_axis_within_one_100_nm_grain_W_per_m_K": {"a": 1.1, "b": 1.1, "c": 2.8}, "frequency_below_which_heat_is_carried_in_100_nm_grains_cm-1": {"50%": 60, "90%": 226}, "percent_of_heat_by_the_lowest_three_branches_in_100_nm_grains": 56, "lattice_thermal_diffusivity_mm2_per_s": 0.9, "isochoric_heat_capacity_MJ_per_m3_K": 2.17, "heat_carriers": {"median_free_path_nm": 6.5, "median_speed_km_per_s": 1.9, "median_lifetime_ps": 3.7, "percent_of_heat_capacity_that_carries_half_the_heat": 2.5}, "heat_carriers_along_the_best_direction": {"median_speed_km_per_s": 1.9, "median_lifetime_ps": 2.0, "percent_of_heat_capacity_that_carries_half_the_heat": 2.9}, "heat_carriers_along_the_worst_direction": {"median_speed_km_per_s": 1.4, "median_lifetime_ps": 7.9, "percent_of_heat_capacity_that_carries_half_the_heat": 0.42}, "frequency_below_which_heat_is_carried_cm-1": {"50%": 48, "90%": 211}, "percent_of_heat_by_frequency_cm-1": {"0 to 50": 51, "50 to 100": 26, "100 to 150": 8, "150 to 200": 4, "200 to 250": 4, "250 to 300": 2, "300 to 350": 3, "over 350": 2}, "percent_of_heat_by_branch": {"1": 15, "2": 28, "3": 20, "4": 5, "5": 5, "6": 4, "7 to 27": 24}, "modes_that_carry_the_most_heat": [{"branch": 3, "at": "q = (1/9, 0, 0)", "equivalent_wavevectors": 6, "frequency_cm-1": 22, "speed_km_per_s": 3.5, "lifetime_ps": 30, "percent_of_heat": 5.0}, {"branch": 2, "at": "q = (1/9, 0, 1/15)", "equivalent_wavevectors": 12, "frequency_cm-1": 21, "speed_km_per_s": 2.4, "lifetime_ps": 35, "percent_of_heat": 4.8}, {"branch": 3, "at": "q = (1/9, 0, 1/15)", "equivalent_wavevectors": 12, "frequency_cm-1": 31, "speed_km_per_s": 3.8, "lifetime_ps": 12, "percent_of_heat": 3.9}, {"branch": 3, "at": "q = (0, 0, 1/15)", "equivalent_wavevectors": 2, "frequency_cm-1": 27, "speed_km_per_s": 4.3, "lifetime_ps": 35, "percent_of_heat": 3.0}, {"branch": 2, "at": "q = (1/9, 0, 0)", "equivalent_wavevectors": 6, "frequency_cm-1": 12, "speed_km_per_s": 1.8, "lifetime_ps": 59, "percent_of_heat": 2.7}, {"branch": 2, "at": "q = (1/9, 1/9, 1/15)", "equivalent_wavevectors": 12, "frequency_cm-1": 29, "speed_km_per_s": 2.5, "lifetime_ps": 16, "percent_of_heat": 2.0}, {"branch": 2, "at": "q = (2/9, 0, 1/15)", "equivalent_wavevectors": 12, "frequency_cm-1": 31, "speed_km_per_s": 2.6, "lifetime_ps": 12, "percent_of_heat": 1.5}, {"branch": 2, "at": "q = (2/9, 1/9, 1/15)", "equivalent_wavevectors": 24, "frequency_cm-1": 36, "speed_km_per_s": 2.6, "lifetime_ps": 5.9, "percent_of_heat": 1.4}], "heat_capacity_weighted_anharmonic_linewidth_percent_of_frequency": 4.6, "cubic_forces_at_classical_thermal_displacements_percent_of_harmonic": 20, "four_phonon_percent_of_heat_carrying_phonons_scattering": 15, "tunnelling_percent_of_conductivity": 11}, "ground_state": {"method": "r²SCAN", "program": "dft", "energy_above_hull_meV_per_atom": 0, "magnetic_order": "none"}, "notes_on_the_results": {"notes": ["The conductivity would be 17% higher without four-phonon scattering, and 2% lower in the relaxation-time approximation.", "Our own correction for the longest sound waves, which phono3py's mesh samples poorly, gives 9% of the conductivity.", "The grains' walls are taken to scatter every phonon. The conductivity in grains includes 0.22 W/(m K) of tunnelling, which was calculated again with the walls' scattering added to the modes' widths. The values by axis within one grain include tunnelling.", "Tunnelling isn't calculated again for the mean values without four-phonon scattering and with one isotope of each element, but is held at 0.21 W/(m K).", "By the fitted force constants, the lowest optical mode at Γ is 52 cm⁻¹, moving the atoms mostly along c, with 100% of its kinetic energy on Rb; and the lowest mode of the waves that double the cell, at M, is 36 cm⁻¹, moving the atoms mostly along c, with 60% of its kinetic energy on Th, 22% on F (12% on F1) and 18% on Rb. Under 40 cm⁻¹ the fit can be off by tens of cm⁻¹, and can hide a weak instability. A mode can be low because its atoms are heavy, so these shares needn't show which atom is held most loosely.", "At 300 K its phonons are strongly damped. Heat then also shifts their frequencies, which is left out, and can change the value by a third or more.", "A separate calculation of its harmonic spectrum, by frozen waves, found no imaginary mode at its own wavevectors."]}, "run_times": {"this_property": ["Drawing of randomly displaced supercells: 1 s on 4 vCPUs (AMD EPYC).", "r²SCAN single point, 92 runs: from 7 s (27 atoms, 2×2×2 k-mesh) to 21 s (36 atoms, 2×2×2 k-mesh) on 4 vCPUs (AMD EPYC), summing to 24 min.", "r²SCAN single point, 12 runs (45 atoms): from 6 s (8 k-points) to 14 s (2×2×2 k-mesh) on 16 vCPUs (AMD EPYC), summing to 2.0 min.", "r²SCAN DFPT permittivity and Born charges with their ground state (9 atoms, 96 k-points, further k-points of its own for the field's response): 16 s on 4 vCPUs (AMD EPYC).", "phono3py and FourPhonon, phonon Boltzmann transport with three-phonon scattering and randomly sampled four-phonon processes, after a fit of force constants to given forces (9 atoms, 1,215 three-phonon q-points): 3.5 min on 16 vCPUs (AMD EPYC).", "Together these used 3.1 vCPU-hours."]}}